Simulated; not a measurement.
{"material": "GaN with Ca on 8.33% of the cation sites and Ge on 8.33% of the cation sites, stress-free", "wanted": "its permittivity, stiffness and piezoelectric constants", "series": ["GaN with 4 Ca on cation sites and 4 X on cation sites, in a cell of 48 formula units, stress-free: the element X changes", "GaN with 4 X on cation sites and 4 Ge on cation sites, in a cell of 48 formula units, stress-free: the element X changes", "GaN with n Ca on cation sites and n Ge on cation sites, in a cell of 48 formula units, stress-free: the number n changes"], "method": "Plane-wave PAW DFT in our DFT code, at 0 K, in a neutral periodic cell of 48 formula units, Ga40Ca4Ge4N48, with a smooth cutoff centred at 570 eV (510 in HSE06). Structures were searched with the learned potential PET-MAD, and relaxed on the forces of r²SCAN+rVV10. The cations are in one fixed quasi-random arrangement. The cell's a and c are relaxed, and it keeps its hexagonal shape. Values in r²SCAN, PBEsol, LDA and HSE06 are each relaxed again in that functional, on its own lattice. Gaps are between the last filled and the first empty level on four k-points that include Γ, after a search for lower electronic states. Optical permittivities and Born charges are by perturbation theory, on k-points that our DFT code refines. The ions' harmonic response, the stiffness and the Berry phases are by finite differences on a shifted 2×2×2 k-mesh, and in HSE06 on those four points.", "definitions": "Permittivities are relative and at fixed strain, stiffnesses are at fixed field, and piezoelectric constants are the proper ones. All are those of one domain, with no part from moving walls, hopping defects or a change of phase. Axis 3 is c, from a cation to the anion that it bonds along c, and the tensors are averaged about it. d33f = e33/C33 and e31f = e31 − e33·C13/C33 are a clamped film's, kt² = e33²/(e33² + ε₀·ε33·C33), and the sound speed is the longitudinal one at open circuit. The effective polar frequency is that at which one vibration with all the Born charges' strength would give the ions' part of the permittivity. The shifts are means along axis 3, for a field or a strain along it, and linearity is tested only there. Coordinations are Hoppe's effective ones.", "known_errors": ["Mean errors of r²SCAN+rVV10 against measurements at room temperature, with marks that were set beforehand: undoped wurtzites' stiffness, 5% on 15 values (mark 10%); undoped wurtzites' piezoelectric constants, 17% on 6 values (mark 20%); undoped wurtzites' static permittivity, 8% on 5 values (mark 15%); d33 in wurtzite alloys other than AlScN, 57% on 4 values (mark 30%), which misses; their gain in d33, 37% on 6 changes with doping (mark 50%); wurtzites' optical permittivity, 12% on 11 values (mark 10%) and 37% on 5 changes with doping (mark 50%), which misses.", "For GaN alone, the sizes were off by these amounts: static permittivity +0 to +1% (2 values); stiffness −2 to +5% (5 values); optical permittivity +1% (1 value).", "Most alloys' measured values are films' or resonators', and laboratories differ by up to about half, so that error may not all be the method's. Strained films, GaN's piezoelectric constants and hosts other than AlN, GaN and ZnO weren't checked against measurements.", "Against denser k-meshes, in three alloys, the semilocal permittivities, stiffnesses and e33 moved by 0.2% at most, and the shears' e by under 2%.", "In 8 polar cells VASP, along our DFT code's patterns of shifts, differed on average by 12.6% in the ions' part of ε33, 1.2% in e33 and 0.3% in C33.", "In 12 nitride alloys, the standard deviation between two or three quasi-random arrangements was 0 to 8% in e33, 1 to 12% in d33f and 0 to 5% in ε33."], "phases": {"wurtzite": {"static_permittivity_33": {"r²SCAN+rVV10": 11.08, "r²SCAN": 11.18, "PBEsol": 11.82, "LDA": 11.34, "HSE06": 10.76}, "static_permittivity_11": {"r²SCAN+rVV10": 10.08, "r²SCAN": 10.15, "PBEsol": 10.71, "LDA": 10.29, "HSE06": 9.74}, "optical_permittivity_33": {"r²SCAN+rVV10": 5.67, "r²SCAN": 5.66, "PBEsol": 6.21, "LDA": 6.01, "HSE06": 5.29}, "optical_permittivity_11": {"r²SCAN+rVV10": 5.53, "r²SCAN": 5.52, "PBEsol": 6.04, "LDA": 5.84, "HSE06": 5.16}, "e33_C_per_m2": {"r²SCAN+rVV10": 0.81, "r²SCAN": 0.75, "PBEsol": 0.78, "LDA": 0.85, "HSE06": 0.78}, "e31_C_per_m2": {"r²SCAN+rVV10": -0.41, "r²SCAN": -0.38, "PBEsol": -0.4, "LDA": -0.43, "HSE06": -0.39}, "e15_C_per_m2": {"r²SCAN+rVV10": -0.34, "r²SCAN": -0.31, "PBEsol": -0.32, "LDA": -0.36, "HSE06": -0.32}, "d33_pm_per_V": {"r²SCAN+rVV10": 3.5, "r²SCAN": 3.2, "PBEsol": 3.6, "LDA": 3.7, "HSE06": 3.3}, "d31_pm_per_V": {"r²SCAN+rVV10": -1.7, "r²SCAN": -1.6, "PBEsol": -1.8, "LDA": -1.8, "HSE06": -1.6}, "d15_pm_per_V": {"r²SCAN+rVV10": -4.2, "r²SCAN": -3.8, "PBEsol": -4.2, "LDA": -4.4, "HSE06": -3.7}, "d33f_pm_per_V": {"r²SCAN+rVV10": 2.42, "r²SCAN": 2.24, "PBEsol": 2.47, "LDA": 2.52, "HSE06": 2.31}, "e31f_C_per_m2": {"r²SCAN+rVV10": -0.66, "r²SCAN": -0.6, "PBEsol": -0.64, "LDA": -0.7, "HSE06": -0.62}, "thickness_coupling_kt2_percent": {"r²SCAN+rVV10": 2.0, "r²SCAN": 1.7, "PBEsol": 1.8, "LDA": 2.1, "HSE06": 1.9}, "C33_GPa": {"r²SCAN+rVV10": 336, "r²SCAN": 332, "PBEsol": 317, "LDA": 339, "HSE06": 336}, "C11_GPa": {"r²SCAN+rVV10": 316, "r²SCAN": 314, "PBEsol": 299, "LDA": 318, "HSE06": 321}, "C12_GPa": {"r²SCAN+rVV10": 127, "r²SCAN": 122, "PBEsol": 119, "LDA": 129, "HSE06": 124}, "C13_GPa": {"r²SCAN+rVV10": 103, "r²SCAN": 99, "PBEsol": 97, "LDA": 106, "HSE06": 101}, "C44_GPa": {"r²SCAN+rVV10": 82, "r²SCAN": 83, "PBEsol": 78, "LDA": 82, "HSE06": 86}, "sound_speed_along_c_km_per_s": {"r²SCAN+rVV10": 7.71, "r²SCAN": 7.68, "PBEsol": 7.5, "LDA": 7.66, "HSE06": 7.73}, "gap_eV": {"r²SCAN+rVV10": 1.77, "r²SCAN": 1.76, "PBEsol": 1.32, "LDA": 1.52, "HSE06": 2.67}, "lattice_constants_A": {"r²SCAN+rVV10": [3.218, 5.232], "r²SCAN": [3.226, 5.243], "PBEsol": [3.224, 5.241], "LDA": [3.193, 5.194], "HSE06": [3.226, 5.235]}, "what_explains_them_in_r²SCAN+rVV10": {"c_over_a": 1.626, "mean_u": 0.3774, "least_and_most_buckling_of_a_column_A": [0.49, 0.72], "volume_per_cation_site_A3": 23.47, "density_g_per_cm3": 5.767, "by_element": {"Ga": {"coordination": 3.9, "bond_A": 1.946, "bader_charge_e": 1.65, "born_charge_11_33_e": [2.66, 2.78], "shift_against_N_pm_per_MV_per_cm": 0.26, "shift_against_N_pm_per_percent_of_strain": 0.74}, "Ca": {"coordination": 4.0, "bond_A": 2.239, "bader_charge_e": 1.45, "born_charge_11_33_e": [2.16, 2.3], "shift_against_N_pm_per_MV_per_cm": 0.25, "shift_against_N_pm_per_percent_of_strain": 2.4}, "Ge": {"coordination": 3.9, "bond_A": 1.891, "bader_charge_e": 2.05, "born_charge_11_33_e": [3.13, 3.22], "shift_against_N_pm_per_MV_per_cm": 0.21, "shift_against_N_pm_per_percent_of_strain": 0.79}, "N": {"coordination": 3.8, "bond_A": 1.947, "bader_charge_e": -1.67, "born_charge_11_33_e": [-2.65, -2.77]}}, "largest_shear_stress_that_the_held_shape_leaves_GPa": 0.2, "effective_polar_frequency_11_33_per_cm": [530, 508], "ions'_part_of_the_permittivity_33": {"linear": 5.41, "between fields of ±1 MV/cm": 5.41}, "with_the_ions_clamped": {"e33_C_per_m2": -0.82, "C33_GPa": 424}, "ions'_part_of_e33_C_per_m2": {"linear": 1.63, "between strains of ±0.5%": 1.63}}}}, "changes": {"from": "GaN, stress-free", "the wurtzite phase's static permittivity along c": {"r²SCAN+rVV10": 0.54, "r²SCAN": 0.55, "PBEsol": 0.63, "LDA": 0.64, "HSE06": 0.48, "methods_agree_on_the_sign": "yes"}, "the wurtzite phase's e33, in C/m²": {"r²SCAN+rVV10": 0.02, "r²SCAN": 0.02, "PBEsol": 0.03, "LDA": 0.04, "HSE06": 0.01, "methods_agree_on_the_sign": "too close to tell"}, "the wurtzite phase's d33 with its plane clamped, in pm/V": {"r²SCAN+rVV10": 0.46, "r²SCAN": 0.42, "PBEsol": 0.51, "LDA": 0.54, "HSE06": 0.39, "methods_agree_on_the_sign": "yes"}, "the wurtzite phase's thickness coupling kt², in %": {"r²SCAN+rVV10": 0.4, "r²SCAN": 0.3, "PBEsol": 0.3, "LDA": 0.4, "HSE06": 0.3, "methods_agree_on_the_sign": "yes"}, "the wurtzite phase's C33, in GPa": {"r²SCAN+rVV10": -68, "r²SCAN": -67, "PBEsol": -65, "LDA": -70, "HSE06": -65, "methods_agree_on_the_sign": "yes"}}, "r²SCAN+rVV10_structure_of_the_wurtzite_phase": {"cell_A": [[9.655, 0.0, 0.0], [0.0, 11.149, 0.0], [0.0, 0.0, 10.464]], "fractional_positions": {"Ga": "0.9994 0.9988 0.9991; 0.1653 0.2483 0.9960; 0.0008 0.1665 0.2490; 0.1626 0.4120 0.2516; 0.9997 0.9996 0.5007; 0.1658 0.2519 0.5009; 0.9970 0.1673 0.7488; 0.1652 0.4125 0.7453; 0.0029 0.4994 0.9955; 0.1659 0.7506 0.0032; 0.9982 0.6650 0.2540; 0.1637 0.9186 0.2498; 0.9985 0.5016 0.5040; 0.1550 0.7529 0.5007; 0.9991 0.6673 0.7496; 0.1598 0.9176 0.7552; 0.3318 0.9961 0.9968; 0.4994 0.2553 0.0036; 0.3317 0.1695 0.2455; 0.4992 0.4144 0.2494; 0.4970 0.2490 0.4964; 0.3324 0.1592 0.7528; 0.3285 0.4997 0.0092; 0.4979 0.7445 0.0009; 0.5052 0.9209 0.2526; 0.5098 0.7512 0.4989; 0.4997 0.9143 0.7515; 0.8319 0.2569 0.9935; 0.6659 0.1657 0.2544; 0.6689 0.9981 0.5041; 0.8341 0.2473 0.4997; 0.6662 0.1677 0.7431; 0.8365 0.4191 0.7482; 0.6681 0.5020 0.9995; 0.8367 0.7480 0.9954; 0.8321 0.9208 0.2563; 0.6707 0.5016 0.5003; 0.8362 0.7523 0.5028; 0.6738 0.6697 0.7468; 0.8400 0.9143 0.7479", "Ca": "0.3337 0.0052 0.5002; 0.5051 0.4067 0.7549; 0.3329 0.6714 0.7535; 0.6676 0.0057 0.9862", "Ge": "0.3314 0.6642 0.2516; 0.3287 0.4961 0.4963; 0.8365 0.4158 0.2509; 0.6713 0.6669 0.2533", "N": "0.9968 0.0011 0.1872; 0.1633 0.2513 0.1834; 0.0004 0.1680 0.4360; 0.1634 0.4213 0.4364; 0.9993 0.0052 0.6870; 0.1647 0.2460 0.6888; 0.9962 0.1674 0.9381; 0.1680 0.4152 0.9370; 0.9947 0.4971 0.1893; 0.1692 0.7449 0.1954; 0.9950 0.6622 0.4373; 0.1463 0.9073 0.4284; 0.0018 0.4994 0.6889; 0.1441 0.7613 0.6808; 0.0036 0.6633 0.9410; 0.1634 0.9153 0.9458; 0.3341 0.9985 0.1903; 0.5027 0.2503 0.1912; 0.3291 0.1940 0.4237; 0.4987 0.4240 0.4385; 0.3285 0.9935 0.7131; 0.4952 0.2222 0.6738; 0.3345 0.1677 0.9431; 0.4970 0.4242 0.9721; 0.3285 0.5023 0.2015; 0.5027 0.7395 0.1966; 0.3326 0.6618 0.4350; 0.5201 0.9063 0.4317; 0.3178 0.4895 0.6658; 0.5237 0.7573 0.6773; 0.3293 0.6629 0.9695; 0.4810 0.9000 0.9359; 0.6700 0.0024 0.2014; 0.8322 0.2582 0.1884; 0.6678 0.1680 0.4399; 0.8351 0.4149 0.4305; 0.6717 0.9989 0.6950; 0.8342 0.2540 0.6846; 0.6641 0.1991 0.9243; 0.8357 0.4231 0.9380; 0.6759 0.5035 0.1960; 0.8286 0.7479 0.1903; 0.6733 0.6641 0.4303; 0.8347 0.9167 0.4425; 0.6878 0.5102 0.6790; 0.8373 0.7501 0.6870; 0.6677 0.6662 0.9395; 0.8556 0.9037 0.9300"}}, "run_times": ["one phase's search with PET-MAD, and its r²SCAN+rVV10 relaxations in our DFT code, 2 runs (96 atoms): 101 to 181 s each on 8 vCPUs (AMD EPYC, Intel Xeon).", "r²SCAN+rVV10 relaxations and responses to fields and strains, for 1 phase, in our DFT code (96 atoms): 5,306 s on 16 vCPUs (Intel Xeon).", "the phases relaxed again in r²SCAN, in our DFT code, with steps from PET-MAD (96 atoms): 63 s on 8 vCPUs (AMD EPYC).", "r²SCAN relaxations and responses to fields and strains, for 1 phase, in our DFT code (96 atoms): 5,152 s on 16 vCPUs (Intel Xeon).", "the phases relaxed again in PBEsol, in our DFT code, with steps from PET-MAD (96 atoms): 86 s on 8 vCPUs (Intel Xeon).", "PBEsol relaxations and responses to fields and strains, for 1 phase, in our DFT code (96 atoms): 4,258 s on 16 vCPUs (Intel Xeon).", "the phases relaxed again in LDA, in our DFT code, with steps from PET-MAD (96 atoms): 51 s on 8 vCPUs (Intel Xeon).", "LDA relaxations and responses to fields and strains, for 1 phase, in our DFT code (96 atoms): 2,797 s on 16 vCPUs (AMD EPYC).", "HSE06 relaxations and responses to fields and strains, for 1 phase, in our DFT code (96 atoms): 10,055 s on 16 vCPUs (AMD EPYC)."]}